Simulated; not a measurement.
{"series": "A free film of monoclinic (P2₁/c) ZrO2 with (100) faces, 6 layers of cations thick, at its crystal's own lattice, bare", "what_changes": "the cell, in which a larger one allows more reconstructions", "about": "These values are gathered from the members' own records, and the series may have further members that aren't given here. A pair of members is compared in the methods that have both. The methods disagree on it if two put it in opposite orders, each by more than any stated margin, and it's otherwise too close to tell if one is within that margin. Signs are counted likewise. A percentage is null where the mean size is within the margin. Agreement between methods doesn't show that they're right.", "quantities": [{"quantity": "the mean surface energy of its two faces, in J/m²", "methods_and_checks": ["Single points, in VASP unless another code is named, on r²SCAN+rVV10 structures that the learned potential PET-MAD searched, at 0 K with static nuclei. One-shot HSE06 is HSE06's energy and levels on r²SCAN+rVV10's orbitals, without self-consistency. r²SCAN+rVV10's bare surface energies, as means over Wulff shapes, against 17 measured on oxides, nearly all by calorimetry on powders: 28% off on average (our mark is 25%), and 7 are too large in size; the changes between them are 79% off (mark 50%), and 37 of 49 go the right way. This missed our marks. The measurements disagree too: monoclinic ZrO2 has 3.45 J/m² by its heat of solution (Radha et al., 2009), and 1.93 by that of adsorbing water (Drazin and Castro, 2015). r²SCAN+rVV10's shifts of the outer atoms, against 18 from diffraction on TiO2, Al2O3, MgO and ZnO: 64% off on average (our mark is 40%), and 12 are too large in size; 16 of 18 have the right sign. This missed our marks. A search with twice the effort, from another seed, found a lower form, by over 0.02 J/m², in 0 of 40 bare films that keep their phase. The largest gain was 0.00 J/m², or 0% of their mean surface energy. The records give the forms so found, but a film with no such start may have missed as much."], "members": [{"member": "1×1", "r²SCAN+rVV10": 1.951, "r²SCAN": 1.731, "PBEsol": 1.597, "LDA": 1.818, "one-shot HSE06": 1.627, "HSE06": 1.624}, {"member": "1×2", "r²SCAN+rVV10": 1.951, "r²SCAN": 1.732, "PBEsol": 1.597, "LDA": 1.817, "one-shot HSE06": 1.624, "HSE06": 1.622}, {"member": "2×1", "r²SCAN+rVV10": 1.951, "r²SCAN": 1.731, "PBEsol": 1.597, "LDA": 1.818, "one-shot HSE06": 1.626, "HSE06": 1.624}], "agreement": {"margin": 0.02, "all methods": {"on_each_member's_sign": {"agree": 3, "disagree": 0}, "on_each_pair's_order": {"agree": 0, "disagree": 0, "too_close_to_tell": 3}}, "r²SCAN against r²SCAN+rVV10": {"on_each_member's_sign": {"agree": 3, "disagree": 0}, "on_each_pair's_order": {"agree": 0, "disagree": 0, "too_close_to_tell": 3}, "mean_difference": -0.22, "mean_absolute_difference_as_percent_of_the_mean_size": 11.3, "mean_absolute_difference_in_changes_between_members_as_percent_of_their_mean_size": null}, "PBEsol against r²SCAN+rVV10": {"on_each_member's_sign": {"agree": 3, "disagree": 0}, "on_each_pair's_order": {"agree": 0, "disagree": 0, "too_close_to_tell": 3}, "mean_difference": -0.354, "mean_absolute_difference_as_percent_of_the_mean_size": 18.1, "mean_absolute_difference_in_changes_between_members_as_percent_of_their_mean_size": null}, "LDA against r²SCAN+rVV10": {"on_each_member's_sign": {"agree": 3, "disagree": 0}, "on_each_pair's_order": {"agree": 0, "disagree": 0, "too_close_to_tell": 3}, "mean_difference": -0.133, "mean_absolute_difference_as_percent_of_the_mean_size": 6.8, "mean_absolute_difference_in_changes_between_members_as_percent_of_their_mean_size": null}, "one-shot HSE06 against r²SCAN+rVV10": {"on_each_member's_sign": {"agree": 3, "disagree": 0}, "on_each_pair's_order": {"agree": 0, "disagree": 0, "too_close_to_tell": 3}, "mean_difference": -0.325, "mean_absolute_difference_as_percent_of_the_mean_size": 16.7, "mean_absolute_difference_in_changes_between_members_as_percent_of_their_mean_size": null}, "HSE06 against r²SCAN+rVV10": {"on_each_member's_sign": {"agree": 3, "disagree": 0}, "on_each_pair's_order": {"agree": 0, "disagree": 0, "too_close_to_tell": 3}, "mean_difference": -0.328, "mean_absolute_difference_as_percent_of_the_mean_size": 16.8, "mean_absolute_difference_in_changes_between_members_as_percent_of_their_mean_size": null}}}, {"quantity": "the film's energy over the compound's usual crystal, in meV per cation", "methods_and_checks": ["Single points, in VASP unless another code is named, on r²SCAN+rVV10 structures that the learned potential PET-MAD searched, at 0 K with static nuclei. One-shot HSE06 is HSE06's energy and levels on r²SCAN+rVV10's orbitals, without self-consistency. r²SCAN+rVV10's bare surface energies, as means over Wulff shapes, against 17 measured on oxides, nearly all by calorimetry on powders: 28% off on average (our mark is 25%), and 7 are too large in size; the changes between them are 79% off (mark 50%), and 37 of 49 go the right way. This missed our marks. The measurements disagree too: monoclinic ZrO2 has 3.45 J/m² by its heat of solution (Radha et al., 2009), and 1.93 by that of adsorbing water (Drazin and Castro, 2015). r²SCAN+rVV10's shifts of the outer atoms, against 18 from diffraction on TiO2, Al2O3, MgO and ZnO: 64% off on average (our mark is 40%), and 12 are too large in size; 16 of 18 have the right sign. This missed our marks. A search with twice the effort, from another seed, found a lower form, by over 0.02 J/m², in 0 of 40 bare films that keep their phase. The largest gain was 0.00 J/m², or 0% of their mean surface energy. The records give the forms so found, but a film with no such start may have missed as much."], "members": [{"member": "1×1", "r²SCAN+rVV10": 562.1, "r²SCAN": 498.7, "PBEsol": 460.1, "LDA": 523.7, "one-shot HSE06": 468.5, "HSE06": 468.0}, {"member": "1×2", "r²SCAN+rVV10": 562.1, "r²SCAN": 498.8, "PBEsol": 460.0, "LDA": 523.3, "one-shot HSE06": 468.0, "HSE06": 467.3}, {"member": "2×1", "r²SCAN+rVV10": 562.1, "r²SCAN": 498.7, "PBEsol": 460.0, "LDA": 523.7, "one-shot HSE06": 468.5, "HSE06": 467.9}], "agreement": {"margin": 3.0, "all methods": {"on_each_member's_sign": {"agree": 3, "disagree": 0}, "on_each_pair's_order": {"agree": 0, "disagree": 0, "too_close_to_tell": 3}}, "r²SCAN against r²SCAN+rVV10": {"on_each_member's_sign": {"agree": 3, "disagree": 0}, "on_each_pair's_order": {"agree": 0, "disagree": 0, "too_close_to_tell": 3}, "mean_difference": -63.4, "mean_absolute_difference_as_percent_of_the_mean_size": 11.3, "mean_absolute_difference_in_changes_between_members_as_percent_of_their_mean_size": null}, "PBEsol against r²SCAN+rVV10": {"on_each_member's_sign": {"agree": 3, "disagree": 0}, "on_each_pair's_order": {"agree": 0, "disagree": 0, "too_close_to_tell": 3}, "mean_difference": -102.0, "mean_absolute_difference_as_percent_of_the_mean_size": 18.2, "mean_absolute_difference_in_changes_between_members_as_percent_of_their_mean_size": null}, "LDA against r²SCAN+rVV10": {"on_each_member's_sign": {"agree": 3, "disagree": 0}, "on_each_pair's_order": {"agree": 0, "disagree": 0, "too_close_to_tell": 3}, "mean_difference": -38.5, "mean_absolute_difference_as_percent_of_the_mean_size": 6.9, "mean_absolute_difference_in_changes_between_members_as_percent_of_their_mean_size": null}, "one-shot HSE06 against r²SCAN+rVV10": {"on_each_member's_sign": {"agree": 3, "disagree": 0}, "on_each_pair's_order": {"agree": 0, "disagree": 0, "too_close_to_tell": 3}, "mean_difference": -93.8, "mean_absolute_difference_as_percent_of_the_mean_size": 16.7, "mean_absolute_difference_in_changes_between_members_as_percent_of_their_mean_size": null}, "HSE06 against r²SCAN+rVV10": {"on_each_member's_sign": {"agree": 3, "disagree": 0}, "on_each_pair's_order": {"agree": 0, "disagree": 0, "too_close_to_tell": 3}, "mean_difference": -94.4, "mean_absolute_difference_as_percent_of_the_mean_size": 16.8, "mean_absolute_difference_in_changes_between_members_as_percent_of_their_mean_size": null}}}, {"quantity": "the film's gap, in eV", "methods_and_checks": ["Single points, in VASP unless another code is named, on r²SCAN+rVV10 structures that the learned potential PET-MAD searched, at 0 K with static nuclei. One-shot HSE06 is HSE06's energy and levels on r²SCAN+rVV10's orbitals, without self-consistency. The crystals' ionisation energies in HSE06, one-shot or self-consistent, against 9 from photoemission on oxides and GaN: 7% off on average (our mark is 10%), and 3 are too large in size; the changes between them are 71% off (mark 50%), and 24 of 27 go the right way. This missed our marks. A search with twice the effort, from another seed, found a lower form, by over 0.02 J/m², in 0 of 40 bare films that keep their phase. The largest gain was 0.00 J/m², or 0% of their mean surface energy. The records give the forms so found, but a film with no such start may have missed as much. One-shot gaps are wider than self-consistent ones by 10% in TiO2, 32% in CeO2, and within 5% of them in our other compounds that had both."], "members": [{"member": "1×1", "r²SCAN+rVV10": 3.94, "one-shot HSE06": 5.1, "HSE06": 4.99}, {"member": "1×2", "r²SCAN+rVV10": 3.93, "one-shot HSE06": 5.1, "HSE06": 4.99}, {"member": "2×1", "r²SCAN+rVV10": 3.93, "one-shot HSE06": 5.1, "HSE06": 4.99}], "agreement": {"margin": 0.05, "all methods": {"on_each_member's_sign": {"agree": 3, "disagree": 0}, "on_each_pair's_order": {"agree": 0, "disagree": 0, "too_close_to_tell": 3}}, "one-shot HSE06 against r²SCAN+rVV10": {"on_each_member's_sign": {"agree": 3, "disagree": 0}, "on_each_pair's_order": {"agree": 0, "disagree": 0, "too_close_to_tell": 3}, "mean_difference": 1.17, "mean_absolute_difference_as_percent_of_the_mean_size": 29.7, "mean_absolute_difference_in_changes_between_members_as_percent_of_their_mean_size": null}, "HSE06 against r²SCAN+rVV10": {"on_each_member's_sign": {"agree": 3, "disagree": 0}, "on_each_pair's_order": {"agree": 0, "disagree": 0, "too_close_to_tell": 3}, "mean_difference": 1.06, "mean_absolute_difference_as_percent_of_the_mean_size": 26.9, "mean_absolute_difference_in_changes_between_members_as_percent_of_their_mean_size": null}}}, {"quantity": "the crystal's ionisation energy through the film's faces, as their mean, in eV", "methods_and_checks": ["Single points, in VASP unless another code is named, on r²SCAN+rVV10 structures that the learned potential PET-MAD searched, at 0 K with static nuclei. One-shot HSE06 is HSE06's energy and levels on r²SCAN+rVV10's orbitals, without self-consistency. The crystals' ionisation energies in HSE06, one-shot or self-consistent, against 9 from photoemission on oxides and GaN: 7% off on average (our mark is 10%), and 3 are too large in size; the changes between them are 71% off (mark 50%), and 24 of 27 go the right way. This missed our marks. A search with twice the effort, from another seed, found a lower form, by over 0.02 J/m², in 0 of 40 bare films that keep their phase. The largest gain was 0.00 J/m², or 0% of their mean surface energy. The records give the forms so found, but a film with no such start may have missed as much. One-shot gaps are wider than self-consistent ones by 10% in TiO2, 32% in CeO2, and within 5% of them in our other compounds that had both."], "members": [{"member": "1×1", "r²SCAN+rVV10": 7.78, "one-shot HSE06": 8.51, "HSE06": 8.52}, {"member": "1×2", "r²SCAN+rVV10": 7.78, "one-shot HSE06": 8.51, "HSE06": 8.52}, {"member": "2×1", "r²SCAN+rVV10": 7.78, "one-shot HSE06": 8.51, "HSE06": 8.52}], "agreement": {"margin": 0.05, "all methods": {"on_each_member's_sign": {"agree": 3, "disagree": 0}, "on_each_pair's_order": {"agree": 0, "disagree": 0, "too_close_to_tell": 3}}, "one-shot HSE06 against r²SCAN+rVV10": {"on_each_member's_sign": {"agree": 3, "disagree": 0}, "on_each_pair's_order": {"agree": 0, "disagree": 0, "too_close_to_tell": 3}, "mean_difference": 0.73, "mean_absolute_difference_as_percent_of_the_mean_size": 9.4, "mean_absolute_difference_in_changes_between_members_as_percent_of_their_mean_size": null}, "HSE06 against r²SCAN+rVV10": {"on_each_member's_sign": {"agree": 3, "disagree": 0}, "on_each_pair's_order": {"agree": 0, "disagree": 0, "too_close_to_tell": 3}, "mean_difference": 0.74, "mean_absolute_difference_as_percent_of_the_mean_size": 9.5, "mean_absolute_difference_in_changes_between_members_as_percent_of_their_mean_size": null}}}, {"quantity": "the mean surface stress, in N/m", "methods_and_checks": ["Single points, in VASP unless another code is named, on r²SCAN+rVV10 structures that the learned potential PET-MAD searched, at 0 K with static nuclei. One-shot HSE06 is HSE06's energy and levels on r²SCAN+rVV10's orbitals, without self-consistency. It hasn't been checked against measurements. A search with twice the effort, from another seed, found a lower form, by over 0.02 J/m², in 0 of 40 bare films that keep their phase. The largest gain was 0.00 J/m², or 0% of their mean surface energy. The records give the forms so found, but a film with no such start may have missed as much."], "members": [{"member": "1×1", "r²SCAN+rVV10": 0.04}, {"member": "1×2", "r²SCAN+rVV10": 0.0}, {"member": "2×1", "r²SCAN+rVV10": 0.04}]}]}